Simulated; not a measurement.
{"formula": "Rb2Pd3S4", "space_group": "Fmmm", "property": "spin–orbit splittings at the band edges", "method": {"name": "r²SCAN with spin–orbit coupling", "program": "dft", "known_error": "In our tests on 11 semiconductors with no atom heavier than tellurium, r²SCAN's split-off energies were typically 5% under the measured ones (in Carrier and Wei, arXiv:cond-mat/0403409), while its gaps are usually too narrow, and its spin splittings have had only one test against measurement (Sakano et al., arXiv:1205.3005)."}, "notes": ["The bands, and so the gap, were made self-consistent with spin–orbit coupling, with no atom moved.", "The crystal has an inversion, which with time reversal keeps every level twofold, so no band's spins are split.", "Coordinates of k are in the reciprocal axes of the conventional cell.", "The remaining notes are on the crystal's structure and ground state.", "The gap in r²SCAN is typically 20 to 30% too narrow, by our tests."], "structure": {"cell": {"a": 6.27, "b": 10.602, "c": 13.542}, "sites": [["Rb", "8i", 0, 0, 0.3412], ["Pd", "4a", 0, 0, 0], ["Pd", "8e", 0.25, 0.25, 0], ["S", "16m", 0, 0.168, 0.1135]], "relaxed_in": "r²SCAN", "starting_structure": "a calculated one from the Materials Project"}, "values": {"r²SCAN_gap_without_the_coupling_eV": 1.35, "r²SCAN_gap_with_the_coupling_eV": 1.35, "valence_top_at": "zone-boundary point k = (0, 1, 1)", "conduction_bottom_at": "near k = (0.43, 0.01, 1)", "valence_spin_splitting_meV": 0, "valence_spin_splitting_coefficient_α_eV_Å": 0, "conduction_spin_splitting_meV": 0, "conduction_spin_splitting_coefficient_α_eV_Å": 0}, "ground_state": {"method": "r²SCAN", "program": "dft", "energy_above_hull_meV_per_atom": 0, "magnetic_order": "none"}, "notes_on_the_results": {"notes": ["Without the coupling, neither edge is a threefold level that lies clear of the other bands, so no split-off energy is given."]}, "run_times": {"this_property": ["r²SCAN+SOC single point with band energies (9 atoms, 45 k-points, with a search for the band edges over many further k-points): 10 s on 16 vCPUs (AMD EPYC)."]}}